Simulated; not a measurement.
{"formula": "RhRuO4", "space_group": "I4_1md", "property": "electric field gradients and quadrupole couplings", "method": {"name": "r²SCAN", "program": "dft", "known_error": "In our tests on 74 crystals, none a known magnet or with a U, 83 quadrupole couplings lay typically 10% from the measured ones, but small ones can be far off, and in four salts with nearly degenerate d orbitals Fe's Mössbauer splittings were mostly 1.6 to 3 times too large."}, "notes": ["The gradients are for atoms at rest. Vzz is the tensor's principal value of largest size. A coupling is the size of eQVzz/h, for the isotope's tabulated quadrupole moment Q (Stone, IAEA, INDC(NDS)-0833, 2021). A site's number counts its element's sites in the structure's order.", "The gradients are those of the magnetic state, whose order, uneven filling of the orbitals or slight distortion can give a site a gradient or an asymmetry that the structure's symmetry forbids. Where it makes a site's atoms differ, the largest is given. An NQR line leaves out the hyperfine field of that order, which would split it.", "The remaining notes are on the crystal's structure and ground state.", "Without a U, r²SCAN can turn an insulating oxide or halide with moments into a metal.", "r²SCAN can give a metal moments that are too large, or that the real one lacks, and can choose the wrong order."], "caution": "Some of these results are doubtful; see the notes after them.", "values": {"sites": {"Rh": {"Vzz_1e21_V_per_m2": -5.32, "asymmetry": 0.77}, "Ru": {"Vzz_1e21_V_per_m2": 13.7, "asymmetry": 0.56, "isotope": "101Ru", "quadrupole_coupling_size_MHz": 152, "highest_NQR_line_MHz": 43.2}, "O1": {"Vzz_1e21_V_per_m2": -6.68, "asymmetry": 0.53, "Vzz_axis": "at right angles to c", "isotope": "17O", "quadrupole_coupling_size_MHz": 4.14, "highest_NQR_line_MHz": 1.18}, "O2": {"Vzz_1e21_V_per_m2": -5.15, "asymmetry": 0.46, "Vzz_axis": "at right angles to c", "isotope": "17O", "quadrupole_coupling_size_MHz": 3.19, "highest_NQR_line_MHz": 0.921}}}, "structure": {"cell": {"a": 6.355, "c": 6.189}, "sites": [["Rh", "4a", 0, 0, 0], ["Ru", "4a", 0, 0, 0.4993], ["O", "8b", 0, 0.192, 0.2526], ["O", "8b", 0, 0.195, 0.7466]], "relaxed_in": "r²SCAN", "starting_structure": "a calculated one from the Alexandria database"}, "ground_state": {"method": "r²SCAN", "program": "dft", "energy_above_hull_meV_per_atom": 7, "magnetic_order": "antiferromagnetic"}, "notes_on_the_results": {"notes": ["By Löwdin's projections, O1's p orbital along the axis of Vzz holds 1.70 electrons, and the two across it 1.56 each on average; O2's p orbital along the axis of Vzz holds 1.69 electrons, and the two across it 1.58 each on average. These counts move charge from anions to cations, so they compare only between sites with like neighbours, and to about 0.03 electron. In our tests an imbalance of under 0.2 electron followed the gradient poorly.", "At Rh and Ru, a coarser mesh of k-points may change the gradient by up to a quarter, or by 0.04 × 10²¹ V/m² where it is small.", "The remaining notes are on the crystal's structure and ground state.", "The crystal lies 7 meV per atom above another structure of this formula, one from OQMD in space group Cmmm.", "The ground state leaves out spin–orbit coupling, which is strong on Ru, and can change or remove the moments, and with them the order and any gap."]}, "run_times": {"this_property": ["r²SCAN single point with electric field gradients, 2 runs (12 atoms, spin-polarised): 49 s (9×9×9 k-mesh) and 83 s (1,372 k-points) on 16 vCPUs (AMD EPYC).", "r²SCAN single point (12 atoms, 9×9×9 k-mesh, spin-polarised): 60 s on 16 vCPUs (AMD EPYC).", "Together these used 51 vCPU-minutes."]}}